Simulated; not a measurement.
{"material": "amorphous Si₅₈B₃₃Ti₉ oxide", "nominal_atomic_percent": {"B": 11.64, "O": 64.73, "Si": 20.46, "Ti": 3.17}, "how_its_cells_were_made": "The learned potential PET-MAD-S 1.6 cooled 6 melts of about 102 atoms (starting temperature 4200 to 4500 K) at 110 to 120 K/ps, with its pressure corrected to DFT's, to 45% of their starting temperature, and then to 300 K in a few ps. VASP, in r²SCAN+rVV10 without spin, then relaxed each glass's atoms and volume at 0 K. Springs kept the hot anions from pairing. So fast a quench leaves more disorder than a real glass has, and the composition may really crystallise or unmix.", "cell": "Number 1 of 6. One cell's values scatter about the glass's.", "atoms_in_the_cell": {"B": 12, "O": 66, "Si": 21, "Ti": 3}, "structure": {"method": "A learned potential's quench, last relaxed in r²SCAN+rVV10 by our DFT code.", "cubic_cell_side_angstrom": 11.377, "positions_angstrom": {"B": [[10.87, 6.86, 5.89], [7.3, 7.14, 3.92], [8.34, 8.75, 7.9], [8.58, 10.96, 2.66], [8.47, 5.65, 9.85], [4.79, 4.41, 0.43], [7.15, 9.03, 2.48], [6.93, 3.6, 1.63], [4.18, 9.05, 5.5], [5.29, 3.76, 9.42], [10.02, 1.0, 4.18], [1.65, 10.7, 7.69]], "O": [[7.58, 0.42, 2.25], [10.51, 10.79, 6.46], [6.91, 5.18, 7.1], [3.6, 9.36, 1.57], [10.7, 3.59, 0.14], [11.03, 6.11, 7.04], [2.18, 0.3, 8.51], [10.61, 6.26, 4.68], [8.39, 9.62, 2.49], [9.65, 9.02, 8.16], [0.84, 9.66, 8.1], [6.08, 4.35, 0.86], [7.25, 6.23, 9.61], [2.31, 0.45, 4.02], [7.43, 0.46, 9.6], [11.35, 4.19, 8.92], [1.88, 11.03, 1.56], [11.01, 8.22, 6.01], [3.73, 4.78, 1.22], [2.0, 6.62, 2.11], [7.37, 9.66, 8.1], [0.46, 1.68, 7.17], [4.63, 8.13, 10.97], [2.87, 10.07, 10.53], [4.51, 4.15, 10.49], [3.07, 5.91, 7.94], [2.39, 3.1, 8.37], [10.01, 3.77, 6.62], [3.83, 9.38, 4.25], [11.3, 1.07, 4.65], [7.96, 4.05, 5.04], [4.22, 1.11, 5.68], [3.74, 7.87, 6.11], [1.67, 10.95, 6.32], [5.92, 0.46, 7.59], [4.77, 3.92, 8.16], [4.71, 0.76, 3.08], [8.96, 5.51, 11.12], [10.07, 5.03, 2.23], [5.37, 4.11, 5.19], [3.56, 5.47, 3.82], [9.71, 0.05, 3.26], [10.82, 7.44, 2.3], [9.39, 2.53, 9.55], [5.43, 7.11, 7.99], [9.1, 1.87, 4.7], [7.98, 2.24, 7.08], [6.75, 8.34, 3.6], [6.48, 2.96, 2.75], [2.97, 4.18, 6.1], [8.25, 3.48, 1.27], [5.28, 10.21, 9.55], [8.0, 7.52, 7.4], [6.29, 9.09, 1.43], [1.3, 8.94, 3.29], [9.12, 5.3, 8.69], [1.2, 8.62, 0.66], [6.62, 0.45, 5.01], [6.53, 3.22, 9.56], [4.99, 9.92, 6.21], [3.39, 2.89, 3.9], [6.64, 6.36, 4.8], [8.44, 6.74, 3.28], [4.67, 7.03, 2.03], [3.39, 8.47, 8.63], [0.6, 1.9, 9.84]], "Si": [[0.32, 0.48, 6.08], [4.85, 8.37, 1.18], [10.0, 6.36, 3.17], [0.98, 7.88, 2.11], [6.9, 6.5, 8.02], [9.49, 4.42, 0.84], [5.44, 0.11, 6.08], [3.88, 7.29, 7.63], [3.26, 4.29, 7.69], [10.38, 4.83, 7.78], [8.81, 2.96, 5.89], [1.47, 1.78, 8.47], [6.71, 4.93, 5.52], [10.86, 3.06, 10.0], [3.47, 5.96, 2.3], [6.5, 10.84, 8.74], [2.27, 9.84, 0.59], [3.82, 4.19, 4.75], [4.07, 9.21, 9.87], [3.62, 1.33, 4.17], [10.88, 9.36, 7.18]], "Ti": [[2.57, 10.24, 3.19], [6.45, 1.24, 3.35], [7.78, 2.1, 8.89]]}}, "density": {"method": "The volume that VASP's r²SCAN+rVV10 gave after the learned potential's quench.", "known_error": "It was 4% from the measured density (root mean square) in 45 oxide glasses and dense films.", "g_per_cm3": 2.16}, "thermal_conductivity": {"method": "Calculated by the harmonic theory of Allen and Feldman, in r²SCAN+rVV10 without spin, by our plane-wave PAW DFT code. That relaxed the cell's atoms again at its volume, to 0.003 eV/Å, and found its force constants by perturbation theory, at 500 eV and Γ. They were interpolated to 4×4×4 wavevectors, with the long-ranged forces of the Born charges. A mode's diffusivity sums its couplings to the others by the heat flux, and we gave that sum's delta function a Gaussian's standard deviation of 1.6 meV, which is four spacings of the lower half of the modes. The modes have Bose–Einstein statistics, and the structure is frozen at every temperature. Anharmonicity, the long free paths of sound waves, any electrons' heat and a film's interfaces are left out.", "known_error": "It usually reads low, and it failed its check on films. For about 55 bulk oxide glasses at room temperature, it gave a median 0.8 of the measured value, and 0.65 to 1.1 for eight in ten. About a quarter of those were measured as diffusivities, which we multiplied by our own heat capacities. For 19 oxide and nitride films the median was 0.8 too, but that range was 0.5 to 1.6, and it predicted the changes between one laboratory's films no better than assuming none. In–Zn and In–Ga–Zn oxides read 0.45 to 0.75, and no oxide of Hf or Zr could be checked. Other temperatures are nearly unchecked, and the cold values can be much lower still, as Si₃N₄'s was at 100 K.", "cautions": ["Some of these results are doubtful; see the notes after them."], "at_300_k_w_per_m_k": 0.666, "along_x_y_and_z_at_300_k_w_per_m_k": [0.563, 0.746, 0.688], "by_temperature_w_per_m_k": {"100 K": 0.345, "150 K": 0.464, "200 K": 0.55, "250 K": 0.615, "300 K": 0.666, "400 K": 0.74, "500 K": 0.79, "600 K": 0.825}, "notes_on_the_results": {"cautions": ["In this cell, some interpolated modes away from Γ are imaginary, and are left out."]}}, "dielectric_response": {"method": "Perturbation theory in r²SCAN+rVV10 by our DFT code, on a shifted 2×2×2 mesh, with the ions' part from the harmonic modes at Γ. One soft mode can dominate that part in a cell.", "known_error": "These weren't themselves checked against measurements. In 356 oxide cells both constants were a median 2% above those of a method in VASP, whose static constant erred by about 25% against measured oxides. That one was 1.6 to 1.8 times too high for five of nine films with much La or Zr, and only 0.4 to 0.6 of the four highest measured constants, those of Nb₂O₅, SrTa₂O₆, LaLuO₃ and a bismuth borate.", "electronic_dielectric_constant": 2.25, "static_dielectric_constant": 3.94, "mean_born_charges_e": {"B": 2.28, "O": -1.61, "Si": 3.24, "Ti": 3.6}}, "run_times": ["r²SCAN+rVV10 relaxation, perturbation theory with a field and Allen–Feldman sums in our DFT code (102 atoms): 513 s on 16 vCPUs (AMD EPYC)."]}